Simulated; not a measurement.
{"material": "amorphous B₂O₃ on monolayer MoTe₂", "family": "amorphous insulators on monolayer channels", "design": {"channel": "MoTe2", "host": "B", "guest": null, "share": 0.3, "nitrogen": 0}, "what": "one periodic stack of amorphous B₂O₃ and monolayer MoTe₂, with two interfaces", "formula": "Mo12B72H8O112Te24", "method": "A stack is periodic, with one perfect trigonal prismatic sheet of 12 formula units between the two faces of a film of the insulator. The film was melted and quenched alone by the learned potential PET-MAD, with every mass set to 25 u, and four hydrogens on each face, which extra anions balance (two H₂O in an oxide). Restraints kept it within 21 Å, the anions apart, and each hydrogen on an anion near its face. That potential, with D3's dispersion, laid the sheet on the film and set the stack's height. Then r²SCAN+rVV10 relaxed its atoms for up to about eight steps at Γ, and r²SCAN at one other k-point lined up the sheet and the film's middle by the potentials at their atoms. The insulator's edges are medians over 6 cells of the glass alone, which PET-MAD quenched and r²SCAN relaxed. They are from PBE0 with 1/ε∞ of exact exchange, in one snapshot of PET-MAD's zero-point and 300 K vibrations. The sheet is cut from the 2H crystal, as r²SCAN+rVV10 relaxes that. Its edges are the free sheet's in HSE06, each moved as spin–orbit coupling moves r²SCAN's. The code is our DFT code, but for the crystal, the spin–orbit shifts and the glass's ε∞, which are VASP's.", "check_against_measurements": {"summary": "This method failed its check, against 20 barriers for holes by photoemission on MoS₂ and WS₂ of one or more layers. A change of insulator was 1.31 eV off (root mean square), where 0.5 was allowed and predicting no change gives 1.28. The values were 1.0 eV off, and the worst, one each of TiO₂ and ZnO, 2.5 eV. Three changes of channel on silica were 0.95 eV off, against 0.57. Six conduction edges by internal photoemission were from 0.4 eV too low to 1.4 eV too high. These figures are from before hydrogen was tethered to the anions in the melt. The channel's gap, which the barrier for electrons subtracts, is unchecked, as are the density, the permittivity and the bonds.", "properties": {}}, "caveats": ["The barriers rest on the dipoles of the film's faces, which the potential and the assumed amount of hydrogen set, and the standard errors leave that out. The potential feels no long-range field, and nothing keeps a film unpolarised. So a stack's barriers are for the film's middle, between faces whose own can differ by 2 eV. An insulator that is grown on a sheet may meet it quite differently, and its screening of the sheet's gap isn't included.", "A stack has a gap if r²SCAN gives it over 0.3 eV at its one k-point. The others are averaged in, and the mean is unsound if they are the majority.", "By our own rule, a cell is partly crystallised if its cations' strongest Bragg peak is over half a perfect crystal's. Glassy ones have 0.15 to 0.4 of it, and some lie between.", "The hybrid's gaps of these glasses can miss those of real films by about 2 eV either way. Silica's is 9.9 eV against a measured 8.9 (Afanas'ev and Stesmans, 2000).", "The quick quench leaves defects in some films, such as molecules of water, or silicon with under four anions."], "this_stack": {"electron_barrier_ev": 3.361, "hole_barrier_ev": 5.65, "r2scan_gap_at_one_k_point_ev": 1.531}, "mean_of_all_stacks": {"electron_barrier_ev": 3.037, "hole_barrier_ev": 5.974, "percent_with_a_gap": 100.0}, "partly_crystallised": false, "strongest_bragg_peak_of_the_cations": 0.125, "closest_pair_across_without_hydrogen": {"atoms": "Te–O", "angstrom": 3.33}, "hydrogens_on_no_anion": 0, "quench_ps": 15.0, "structure_from_learned_potential": {"lattice_angstrom": [[12.271, 0.0, 0.0], [-6.135, 10.627, 0.0], [0.0, 0.0, 29.645]], "sites_fractional": [["Mo", 0.1622, 0.6749, 0.0589], ["Te", 0.8283, 0.3412, 0.9992], ["Te", 0.8295, 0.3412, 0.1206], ["Mo", 0.3294, 0.0084, 0.0593], ["Te", 0.9932, 0.6729, 0.9994], ["Te", 0.9947, 0.6733, 0.1192], ["Mo", 0.1618, 0.1756, 0.0596], ["Te", 0.8281, 0.8408, 0.999], ["Te", 0.8298, 0.8422, 0.1206], ["Mo", 0.3288, 0.5084, 0.0592], ["Te", 0.9953, 0.1751, 0.9991], ["Te", 0.9954, 0.1754, 0.1204], ["Mo", 0.4948, 0.8419, 0.0595], ["Te", 0.1618, 0.5078, 0.9983], ["Te", 0.1628, 0.5092, 0.1194], ["Mo", 0.4944, 0.3407, 0.06], ["Te", 0.1618, 0.0081, 0.9993], ["Te", 0.1618, 0.0079, 0.1193], ["Mo", 0.6621, 0.6756, 0.0603], ["Te", 0.3289, 0.3413, 0.9988], ["Te", 0.3278, 0.3417, 0.1203], ["Mo", 0.8289, 0.0085, 0.0598], ["Te", 0.4961, 0.6754, 0.9991], ["Te", 0.4943, 0.6751, 0.1202], ["Mo", 0.6623, 0.1751, 0.0599], ["Te", 0.3286, 0.8417, 0.9984], ["Te", 0.3274, 0.8411, 0.1202], ["Mo", 0.8275, 0.5065, 0.0599], ["Te", 0.4962, 0.1754, 0.9988], ["Te", 0.4949, 0.174, 0.1205], ["Mo", 0.9947, 0.8411, 0.0594], ["Te", 0.6611, 0.5085, 0.0001], ["Te", 0.6614, 0.5074, 0.1205], ["Mo", 0.9955, 0.3419, 0.0596], ["Te", 0.6621, 0.0086, 0.999], ["Te", 0.6617, 0.008, 0.1203], ["O", 0.59, 0.4958, 0.565], ["B", 0.6702, 0.006, 0.8363], ["O", 0.3051, 0.2005, 0.2456], ["O", 0.9514, 0.7304, 0.4108], ["B", 0.0002, 0.0794, 0.2658], ["O", 0.5737, 0.89, 0.8243], ["O", 0.2932, 0.2217, 0.4443], ["B", 0.3747, 0.7324, 0.4112], ["O", 0.8954, 0.7097, 0.4865], ["O", 0.7988, 0.04, 0.53], ["O", 0.1004, 0.4966, 0.4685], ["O", 0.2043, 0.0592, 0.5733], ["B", 0.7548, 0.981, 0.6288], ["O", 0.9128, 0.8835, 0.5278], ["B", 0.8602, 0.1481, 0.2986], ["O", 0.7753, 0.4834, 0.5619], ["O", 0.9367, 0.7517, 0.6419], ["O", 0.4894, 0.5198, 0.4369], ["B", 0.3107, 0.6411, 0.8387], ["O", 0.9906, 0.9139, 0.4526], ["O", 0.9073, 0.2105, 0.3378], ["O", 0.0163, 0.2437, 0.6859], ["O", 0.3818, 0.2397, 0.7889], ["O", 0.4621, 0.007, 0.4592], ["B", 0.3945, 0.703, 0.6634], ["O", 0.7856, 0.6816, 0.5558], ["B", 0.0266, 0.2689, 0.3556], ["O", 0.1548, 0.1856, 0.6211], ["O", 0.6862, 0.0378, 0.6167], ["B", 0.2072, 0.9484, 0.5719], ["O", 0.4069, 0.8328, 0.3848], ["B", 0.9024, 0.083, 0.8498], ["O", 0.0752, 0.7727, 0.7403], ["O", 0.6808, 0.2272, 0.6063], ["B", 0.325, 0.3738, 0.535], ["B", 0.1689, 0.7789, 0.7136], ["O", 0.1365, 0.5984, 0.6112], ["O", 0.2672, 0.6824, 0.4375], ["B", 0.5037, 0.4685, 0.7286], ["B", 0.0688, 0.4915, 0.5866], ["O", 0.6294, 0.8295, 0.5402], ["O", 0.6049, 0.2524, 0.8537], ["O", 0.1345, 0.7076, 0.6752], ["O", 0.1998, 0.9872, 0.2273], ["O", 0.525, 0.0394, 0.5373], ["B", 0.7401, 0.1662, 0.621], ["O", 0.4476, 0.3714, 0.2867], ["O", 0.5017, 0.3738, 0.7048], ["O", 0.7913, 0.0372, 0.8268], ["O", 0.5594, 0.7032, 0.281], ["O", 0.3079, 0.946, 0.5541], ["B", 0.1063, 0.868, 0.2374], ["O", 0.2892, 0.0428, 0.8294], ["B", 0.9363, 0.752, 0.3672], ["O", 0.2196, 0.2678, 0.6949], ["B", 0.9653, 0.9614, 0.491], ["B", 0.6402, 0.7873, 0.582], ["O", 0.5289, 0.3935, 0.841], ["O", 0.2913, 0.85, 0.7262], ["B", 0.1277, 0.4821, 0.3252], ["O", 0.4491, 0.9491, 0.7825], ["B", 0.2251, 0.5662, 0.4556], ["B", 0.866, 0.7563, 0.5237], ["O", 0.5635, 0.2945, 0.6458], ["B", 0.0733, 0.231, 0.7941], ["B", 0.4132, 0.5705, 0.4368], ["O", 0.2279, 0.2627, 0.3086], ["B", 0.0117, 0.384, 0.4566], ["O", 0.1465, 0.7008, 0.2837], ["O", 0.982, 0.3674, 0.8395], ["O", 0.1847, 0.5511, 0.8357], ["B", 0.9062, 0.6353, 0.658], ["B", 0.5441, 0.5129, 0.3978], ["O", 0.0151, 0.8426, 0.2682], ["O", 0.8825, 0.6168, 0.7035], ["B", 0.9231, 0.1179, 0.5215], ["O", 0.8606, 0.0466, 0.6551], ["B", 0.4443, 0.8674, 0.3418], ["B", 0.9462, 0.6913, 0.7385], ["B", 0.0251, 0.8496, 0.6185], ["B", 0.2491, 0.2526, 0.6519], ["O", 0.3915, 0.4843, 0.5585], ["O", 0.354, 0.743, 0.8111], ["O", 0.9798, 0.2286, 0.5448], ["B", 0.0847, 0.8255, 0.8747], ["O", 0.3857, 0.6339, 0.8711], ["O", 0.541, 0.0082, 0.2545], ["B", 0.6862, 0.2112, 0.865], ["O", 0.6721, 0.5766, 0.3925], ["B", 0.2874, 0.1425, 0.4106], ["O", 0.4555, 0.1204, 0.5966], ["O", 0.0107, 0.8129, 0.8382], ["O", 0.6785, 0.4378, 0.8976], ["O", 0.9719, 0.9949, 0.3003], ["O", 0.6468, 0.5033, 0.3165], ["O", 0.1062, 0.7695, 0.2154], ["O", 0.54, 0.5837, 0.7094], ["O", 0.9884, 0.081, 0.4933], ["O", 0.8549, 0.235, 0.6419], ["O", 0.0706, 0.4416, 0.2842], ["B", 0.9184, 0.3855, 0.8734], ["O", 0.7391, 0.0935, 0.286], ["B", 0.4781, 0.6343, 0.6902], ["B", 0.1021, 0.3225, 0.5505], ["B", 0.9488, 0.7867, 0.4499], ["O", 0.3549, 0.8152, 0.3078], ["O", 0.5166, 0.761, 0.6811], ["O", 0.7206, 0.8635, 0.6146], ["B", 0.3614, 0.234, 0.4829], ["O", 0.4842, 0.4581, 0.774], ["O", 0.4669, 0.44, 0.3631], ["O", 0.1428, 0.3608, 0.7997], ["O", 0.0758, 0.7203, 0.8955], ["O", 0.5621, 0.6628, 0.5917], ["B", 0.9945, 0.6032, 0.878], ["B", 0.1868, 0.2073, 0.3505], ["B", 0.717, 0.5525, 0.5611], ["O", 0.1639, 0.9408, 0.8922], ["O", 0.0844, 0.0961, 0.2326], ["O", 0.0224, 0.3568, 0.211], ["B", 0.4311, 0.0386, 0.5617], ["O", 0.9508, 0.4577, 0.5716], ["O", 0.5637, 0.9579, 0.3314], ["O", 0.1091, 0.8397, 0.5898], ["O", 0.1285, 0.428, 0.5741], ["B", 0.2002, 0.6839, 0.6427], ["O", 0.3539, 0.5761, 0.6738], ["O", 0.9053, 0.0533, 0.8944], ["O", 0.0371, 0.9654, 0.6261], ["O", 0.2228, 0.6035, 0.3333], ["B", 0.8708, 0.4944, 0.5887], ["O", 0.0715, 0.1809, 0.7536], ["B", 0.4038, 0.0752, 0.455], ["O", 0.0965, 0.3984, 0.3594], ["B", 0.2423, 0.7056, 0.3086], ["O", 0.3698, 0.291, 0.6394], ["O", 0.8014, 0.2904, 0.8838], ["B", 0.3588, 0.9478, 0.755], ["B", 0.9405, 0.6973, 0.8179], ["B", 0.519, 0.4388, 0.3223], ["B", 0.5153, 0.5492, 0.5705], ["B", 0.1078, 0.6763, 0.2401], ["B", 0.7224, 0.5781, 0.3507], ["B", 0.3264, 0.2787, 0.2817], ["B", 0.4638, 0.3596, 0.801], ["O", 0.244, 0.147, 0.3687], ["O", 0.3362, 0.0641, 0.4165], ["O", 0.3877, 0.3224, 0.5143], ["O", 0.8822, 0.5356, 0.6322], ["O", 0.3016, 0.5154, 0.4602], ["O", 0.9426, 0.149, 0.2651], ["B", 0.9107, 0.1736, 0.6611], ["O", 0.0165, 0.1562, 0.8306], ["O", 0.9745, 0.4956, 0.8988], ["O", 0.3302, 0.7514, 0.644], ["O", 0.9282, 0.2799, 0.4449], ["B", 0.6038, 0.361, 0.8637], ["O", 0.197, 0.3101, 0.5323], ["O", 0.9287, 0.592, 0.8393], ["B", 0.5653, 0.213, 0.6149], ["O", 0.0737, 0.5645, 0.2195], ["B", 0.6121, 0.0189, 0.2912], ["B", 0.9998, 0.9008, 0.3051], ["B", 0.3432, 0.1156, 0.7917], ["B", 0.106, 0.4284, 0.8254], ["O", 0.845, 0.6583, 0.341], ["B", 0.4768, 0.3202, 0.6631], ["O", 0.4477, 0.6763, 0.4114], ["O", 0.2507, 0.1623, 0.8836], ["B", 0.5321, 0.0025, 0.4944], ["B", 0.1307, 0.0707, 0.6058], ["B", 0.2341, 0.051, 0.8679], ["B", 0.0575, 0.4555, 0.2392], ["B", 0.6826, 0.9444, 0.5196], ["O", 0.8827, 0.6814, 0.7777], ["B", 0.1012, 0.2302, 0.7108], ["O", 0.6419, 0.0861, 0.8589], ["O", 0.348, 0.0537, 0.7542], ["O", 0.6125, 0.959, 0.4863], ["O", 0.4146, 0.1589, 0.488], ["O", 0.0095, 0.8663, 0.3477], ["B", 0.1953, 0.0946, 0.2357], ["O", 0.083, 0.2023, 0.3688], ["B", 0.4591, 0.8594, 0.8062], ["H", 0.5715, 0.6686, 0.2535], ["H", 0.0032, 0.28, 0.2271], ["H", 0.4534, 0.9477, 0.2596], ["H", 0.6423, 0.7692, 0.2891], ["H", 0.3436, 0.5572, 0.8882], ["H", 0.8228, 0.0013, 0.9069], ["H", 0.6693, 0.5111, 0.8995], ["H", 0.1912, 0.1513, 0.9068]]}, "structure_after_r2scan": {"lattice_angstrom": [[12.271, 0.0, 0.0], [-6.135, 10.627, 0.0], [0.0, 0.0, 29.645]], "sites_fractional": [["Mo", 0.1079, 0.6978, 0.0558], ["Te", 0.775, 0.3617, 0.9962], ["Te", 0.7751, 0.3623, 0.1177], ["Mo", 0.2767, 0.0289, 0.0561], ["Te", 0.9397, 0.6946, 0.9952], ["Te", 0.9405, 0.6951, 0.1169], ["Mo", 0.1066, 0.1974, 0.0558], ["Te", 0.7725, 0.8615, 0.9957], ["Te", 0.7741, 0.8622, 0.1169], ["Mo", 0.2774, 0.5296, 0.056], ["Te", 0.9407, 0.1968, 0.9948], ["Te", 0.9412, 0.1953, 0.1174], ["Mo", 0.4401, 0.8605, 0.0562], ["Te", 0.1089, 0.5293, 0.9962], ["Te", 0.1094, 0.5304, 0.1158], ["Mo", 0.4385, 0.3589, 0.0561], ["Te", 0.1078, 0.0289, 0.9962], ["Te", 0.1069, 0.0288, 0.1153], ["Mo", 0.6062, 0.6965, 0.0563], ["Te", 0.2743, 0.3621, 0.995], ["Te", 0.2737, 0.3615, 0.1169], ["Mo", 0.7763, 0.03, 0.0561], ["Te", 0.4411, 0.6961, 0.9948], ["Te", 0.4408, 0.6955, 0.1174], ["Mo", 0.6074, 0.1971, 0.0567], ["Te", 0.2754, 0.8622, 0.995], ["Te", 0.2748, 0.862, 0.117], ["Mo", 0.7755, 0.5283, 0.0564], ["Te", 0.4414, 0.1947, 0.9951], ["Te", 0.4403, 0.1948, 0.1176], ["Mo", 0.9385, 0.8598, 0.0558], ["Te", 0.607, 0.5282, 0.9965], ["Te", 0.6064, 0.5277, 0.1163], ["Mo", 0.9405, 0.3607, 0.0566], ["Te", 0.6077, 0.0298, 0.9961], ["Te", 0.608, 0.0289, 0.1165], ["O", 0.5845, 0.4913, 0.5671], ["B", 0.6493, 0.9423, 0.8419], ["O", 0.3224, 0.2175, 0.2435], ["O", 0.9689, 0.7346, 0.4133], ["B", 0.0297, 0.1168, 0.275], ["O", 0.5536, 0.8234, 0.8315], ["O", 0.3212, 0.2427, 0.4406], ["B", 0.4033, 0.7554, 0.4101], ["O", 0.9021, 0.7039, 0.4883], ["O", 0.8064, 0.0314, 0.5339], ["O", 0.1297, 0.53, 0.4699], ["O", 0.2391, 0.0832, 0.5716], ["B", 0.761, 0.985, 0.6315], ["O", 0.9208, 0.875, 0.532], ["B", 0.9008, 0.1998, 0.3111], ["O", 0.762, 0.4677, 0.556], ["O", 0.9659, 0.7696, 0.6355], ["O", 0.5064, 0.5318, 0.4324], ["B", 0.291, 0.5752, 0.8417], ["O", 0.0053, 0.9123, 0.4577], ["O", 0.9649, 0.2642, 0.3482], ["O", 0.0374, 0.2331, 0.6876], ["O", 0.3714, 0.178, 0.7831], ["O", 0.4987, 0.0369, 0.4586], ["B", 0.3847, 0.679, 0.6598], ["O", 0.7811, 0.6711, 0.5552], ["B", 0.0872, 0.3246, 0.3619], ["O", 0.1853, 0.2065, 0.6191], ["O", 0.7012, 0.0516, 0.6205], ["B", 0.2475, 0.9753, 0.572], ["O", 0.442, 0.8621, 0.3869], ["B", 0.8908, 0.0242, 0.8491], ["O", 0.0798, 0.7235, 0.7368], ["O", 0.7146, 0.252, 0.6132], ["B", 0.329, 0.3791, 0.5344], ["B", 0.1722, 0.7354, 0.7083], ["O", 0.1375, 0.6157, 0.5928], ["O", 0.2993, 0.7105, 0.4379], ["B", 0.4735, 0.4422, 0.7375], ["B", 0.0692, 0.4978, 0.5751], ["O", 0.6295, 0.8263, 0.5438], ["O", 0.5836, 0.1923, 0.8514], ["O", 0.1385, 0.6838, 0.6659], ["O", 0.1972, 0.0057, 0.2237], ["O", 0.5664, 0.0782, 0.5363], ["B", 0.7652, 0.1808, 0.6257], ["O", 0.4812, 0.3839, 0.283], ["O", 0.5192, 0.3891, 0.7082], ["O", 0.7705, 0.9742, 0.8335], ["O", 0.5309, 0.6521, 0.2873], ["O", 0.3506, 0.9765, 0.5548], ["B", 0.1095, 0.8913, 0.2401], ["O", 0.2754, 0.9835, 0.826], ["B", 0.9583, 0.7704, 0.3708], ["O", 0.2419, 0.2616, 0.6958], ["B", 0.9767, 0.9559, 0.4961], ["B", 0.6368, 0.7852, 0.5863], ["O", 0.5029, 0.3298, 0.8393], ["O", 0.2935, 0.7924, 0.7227], ["B", 0.1725, 0.5303, 0.3274], ["O", 0.4411, 0.8817, 0.7829], ["B", 0.254, 0.5938, 0.4557], ["B", 0.8695, 0.7477, 0.5256], ["O", 0.5942, 0.3217, 0.6492], ["B", 0.0636, 0.1803, 0.7919], ["B", 0.433, 0.5854, 0.433], ["O", 0.2654, 0.2962, 0.3071], ["B", 0.0486, 0.411, 0.4624], ["O", 0.2041, 0.7612, 0.2775], ["O", 0.9605, 0.3038, 0.8435], ["O", 0.1625, 0.491, 0.8414], ["B", 0.9226, 0.6473, 0.6483], ["B", 0.5661, 0.5292, 0.3939], ["O", 0.0417, 0.8774, 0.2782], ["O", 0.8892, 0.6168, 0.6925], ["B", 0.9315, 0.1095, 0.5273], ["O", 0.8718, 0.0436, 0.6555], ["B", 0.4845, 0.9073, 0.3452], ["B", 0.95, 0.6574, 0.732], ["B", 0.0586, 0.8711, 0.6154], ["B", 0.2762, 0.2659, 0.6518], ["O", 0.3898, 0.4866, 0.56], ["O", 0.3322, 0.6823, 0.8166], ["O", 0.9862, 0.218, 0.5518], ["B", 0.0679, 0.7684, 0.8715], ["O", 0.3722, 0.5581, 0.8676], ["O", 0.5874, 0.0896, 0.2681], ["B", 0.6621, 0.1497, 0.8656], ["O", 0.694, 0.6015, 0.3893], ["B", 0.3253, 0.1693, 0.4065], ["O", 0.4932, 0.1537, 0.5968], ["O", 0.0047, 0.7566, 0.8317], ["O", 0.6433, 0.3689, 0.8989], ["O", 0.0217, 0.0442, 0.3117], ["O", 0.6784, 0.5224, 0.3145], ["O", 0.0907, 0.7836, 0.2193], ["O", 0.4869, 0.5582, 0.7284], ["O", 0.9988, 0.075, 0.4994], ["O", 0.8818, 0.241, 0.6455], ["O", 0.1113, 0.4774, 0.2883], ["B", 0.8923, 0.3247, 0.8753], ["O", 0.7805, 0.1683, 0.3043], ["B", 0.4453, 0.6084, 0.6983], ["B", 0.1057, 0.3195, 0.5509], ["B", 0.9622, 0.7853, 0.4531], ["O", 0.4032, 0.8628, 0.3089], ["O", 0.4947, 0.7349, 0.6856], ["O", 0.7117, 0.8626, 0.6196], ["B", 0.3823, 0.2528, 0.4806], ["O", 0.4306, 0.3927, 0.7787], ["O", 0.4942, 0.4509, 0.3595], ["O", 0.124, 0.3074, 0.802], ["O", 0.0495, 0.6621, 0.8942], ["O", 0.5614, 0.6601, 0.5955], ["B", 0.9691, 0.5453, 0.8764], ["B", 0.2337, 0.2467, 0.3499], ["B", 0.7092, 0.5422, 0.5595], ["O", 0.146, 0.8845, 0.8885], ["O", 0.1001, 0.1289, 0.238], ["O", 0.0359, 0.3843, 0.217], ["B", 0.4722, 0.0732, 0.5617], ["O", 0.9478, 0.4542, 0.5613], ["O", 0.6051, 0.0005, 0.3387], ["O", 0.1523, 0.8664, 0.5907], ["O", 0.1297, 0.4318, 0.5684], ["B", 0.2042, 0.6752, 0.6298], ["O", 0.3352, 0.5514, 0.6718], ["O", 0.9182, 0.0036, 0.8919], ["O", 0.0657, 0.9855, 0.6218], ["O", 0.2599, 0.6553, 0.3329], ["B", 0.8693, 0.4928, 0.5789], ["O", 0.0874, 0.1478, 0.7508], ["B", 0.4391, 0.1039, 0.4534], ["O", 0.1543, 0.4549, 0.364], ["B", 0.2872, 0.7564, 0.3062], ["O", 0.3988, 0.3143, 0.64], ["O", 0.7756, 0.2282, 0.8851], ["B", 0.3572, 0.8858, 0.754], ["B", 0.9322, 0.6405, 0.8125], ["B", 0.5498, 0.4541, 0.3186], ["B", 0.5128, 0.5478, 0.5732], ["B", 0.1246, 0.708, 0.2415], ["B", 0.7495, 0.6004, 0.3487], ["B", 0.356, 0.2999, 0.2786], ["B", 0.4338, 0.2956, 0.8006], ["O", 0.2834, 0.1745, 0.3645], ["O", 0.3799, 0.0962, 0.413], ["O", 0.3973, 0.3366, 0.5124], ["O", 0.8937, 0.5531, 0.619], ["O", 0.3254, 0.5368, 0.4589], ["O", 0.9621, 0.1767, 0.2759], ["B", 0.9311, 0.1712, 0.6629], ["O", 0.9909, 0.0902, 0.8216], ["O", 0.9432, 0.4376, 0.8981], ["O", 0.3331, 0.7274, 0.6324], ["O", 0.974, 0.3009, 0.4544], ["B", 0.5764, 0.2965, 0.8631], ["O", 0.201, 0.3101, 0.5312], ["O", 0.9096, 0.5344, 0.8358], ["B", 0.5992, 0.2418, 0.6183], ["O", 0.0831, 0.5899, 0.2264], ["B", 0.6554, 0.0844, 0.3031], ["B", 0.0318, 0.9387, 0.3147], ["B", 0.3345, 0.0545, 0.7888], ["B", 0.0839, 0.3692, 0.8297], ["O", 0.8733, 0.6817, 0.3414], ["B", 0.5025, 0.3419, 0.666], ["O", 0.4672, 0.6899, 0.4068], ["O", 0.2326, 0.1056, 0.8774], ["B", 0.5617, 0.0261, 0.4949], ["B", 0.1616, 0.0923, 0.603], ["B", 0.2171, 0.9933, 0.8638], ["B", 0.079, 0.4852, 0.2444], ["B", 0.6884, 0.9411, 0.5231], ["O", 0.8812, 0.6263, 0.7707], ["B", 0.1205, 0.2129, 0.7112], ["O", 0.6164, 0.0241, 0.8601], ["O", 0.3473, 0.9919, 0.7527], ["O", 0.6234, 0.961, 0.4892], ["O", 0.4394, 0.1814, 0.487], ["O", 0.0273, 0.8918, 0.3569], ["B", 0.2058, 0.1177, 0.235], ["O", 0.148, 0.2613, 0.3738], ["B", 0.4425, 0.7937, 0.8109], ["H", 0.5542, 0.6413, 0.2572], ["H", 0.0234, 0.3086, 0.2321], ["H", 0.5004, 0.0241, 0.2693], ["H", 0.5844, 0.7403, 0.2933], ["H", 0.3338, 0.4806, 0.8843], ["H", 0.8459, 0.9504, 0.9103], ["H", 0.6268, 0.437, 0.9037], ["H", 0.1787, 0.0955, 0.9027]]}, "definitions": "The barrier for holes is the channel's valence edge less the insulator's, and that for electrons is the insulator's conduction edge less the channel's. By our own rule, the glass's valence edge passes over one filled level for every 20 anions, which in oxides usually puts it 0.2 to 0.7 eV under the highest, and with nitrogen can put it further. Its conduction edge passes over up to as many empty levels that are spread over fewer than ten atoms.", "run_times": ["r²SCAN and HSE06 on the channel in our DFT code, 2 runs (3 to 12 atoms): 17 to 235 s each on 16 vCPUs (AMD EPYC, Intel Xeon).", "melt, quench and vibrations of the glass with PET-MAD, 6 runs (130 atoms): 1,594 to 1,760 s each on 4 vCPUs (Intel Xeon).", "r²SCAN relaxation of the glass in our DFT code, 6 runs (130 atoms): 505 to 1,236 s each on 16 vCPUs (AMD EPYC, Intel Xeon).", "levels of the glass in our DFT code, once with HSE06 and twice with dielectric-dependent PBE0, 6 runs (130 atoms): 222 to 370 s each on 16 vCPUs (AMD EPYC, Intel Xeon).", "melt and quench of the film with PET-MAD, 16 runs (192 atoms): 2,546 to 3,431 s each on 4 vCPUs (AMD EPYC).", "relaxation of the sheet on the film with PET-MAD and D3, 16 runs (228 atoms): 662 to 949 s each on 4 vCPUs (AMD EPYC).", "r²SCAN+rVV10 relaxation of the stack in our DFT code, 16 runs (228 atoms): 92 to 253 s each on 16 vCPUs (AMD EPYC, Intel Xeon)."]}